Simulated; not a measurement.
{"formula": "Sr2SnO4", "space_group": "I4/mmm", "property": "Seebeck coefficient against doping and temperature", "of": {"carriers": "holes"}, "method": {"name": "Boltzmann equation at a constant relaxation time, on HSE06's bands with spin–orbit coupling, as our own script fitted them to its levels and r²SCAN's", "program": "The DFT code and BoltzTraP2 26.3.1"}, "notes": ["BoltzTraP2 interpolated the bands from 113 k-points that symmetry leaves distinct, and misses further points near the edges by about 1 meV.", "Each mass is that of one parabolic band with as many holes and the same conductivity or Seebeck coefficient.", "The values without an axis are for grains of all orientations side by side.", "While one sign of carrier conducts, the coefficient depends on how the relaxation time changes with energy, and not on its length. The second set of values has scattering in proportion to the density of states, which in doped crystals missed measurements by more, nearly always falling short, and sometimes had the wrong sign.", "Doping only moves the Fermi level in the static crystal's bands, which is crude at 10²¹ per cm³. Phonon drag and polarons are left out, and whether the crystal can be so doped or so heated isn't calculated.", "The remaining notes are on the crystal's structure and ground state.", "The gap in r²SCAN is typically 20 to 30% too narrow, by our tests."], "caution": "Some of these results are doubtful; see the notes after them.", "values": {"net_doping_per_cm3": [1e+18, 1e+19, 1e+20, 1e+21], "seebeck_coefficient_microvolt_per_K": {"300 K": [637, 440, 247, 83], "600 K": [721, 523, 326, 138], "900 K": [780, 582, 384, 195]}, "seebeck_coefficient_with_scattering_by_density_of_states_microvolt_per_K": {"300 K": [578, 380, 193, 44], "600 K": [667, 468, 272, 86], "900 K": [720, 522, 324, 131]}, "seebeck_coefficient_by_axis_microvolt_per_K": {"a": {"300 K": [638, 440, 247, 81], "600 K": [723, 525, 328, 143], "900 K": [791, 593, 396, 210]}, "c": {"300 K": [637, 439, 248, 85], "600 K": [720, 521, 324, 134], "900 K": [770, 572, 374, 182]}}, "conductivity_over_relaxation_time_1e18_per_ohm_m_s": {"300 K": [0.018, 0.18, 1.7, 15], "600 K": [0.014, 0.14, 1.3, 11], "900 K": [0.0092, 0.092, 0.9, 7.8]}, "conductivity_over_relaxation_time_by_axis_1e18_per_ohm_m_s": {"a": {"300 K": [0.012, 0.12, 1.2, 9.9], "600 K": [0.0089, 0.089, 0.87, 7.3], "900 K": [0.0062, 0.062, 0.61, 5.3]}, "c": {"300 K": [0.03, 0.3, 2.9, 26], "600 K": [0.023, 0.23, 2.2, 19], "900 K": [0.015, 0.15, 1.5, 13]}}, "fermi_level_below_the_valence_band_top_eV": {"300 K": [-0.13, -0.07, 0.0, 0.1], "600 K": [-0.32, -0.2, -0.08, 0.07], "900 K": [-0.54, -0.36, -0.18, 0.01]}, "conductivity_mass_in_electron_masses": {"300 K": [1.6, 1.6, 1.6, 1.8], "600 K": [2.1, 2.1, 2.1, 2.5], "900 K": [3.1, 3.1, 3.1, 3.6]}, "seebeck_mass_in_electron_masses": {"300 K": [3.1, 3.1, 3.1, 2.9], "600 K": [2.9, 2.9, 2.9, 2.7], "900 K": [3.1, 3.1, 3.1, 3.1]}, "highest_power_factor_over_relaxation_time_1e10_W_per_m_K2_s": {"300 K": 14, "600 K": 23, "900 K": 30}, "doping_at_that_power_factor_per_cm3": {"300 K": 4e+20, "600 K": 6e+20, "900 K": 1e+21}, "seebeck_coefficient_at_that_power_factor_microvolt_per_K": {"300 K": 146, "600 K": 180, "900 K": 195}, "gap_of_these_bands_eV": 4.51}, "structure": {"cell": {"a": 4.057, "c": 12.622}, "sites": [["Sr", "4e", 0, 0, 0.3537], ["Sn", "2a", 0, 0, 0], ["O", "4c", 0, 0.5, 0], ["O", "4e", 0, 0, 0.1633]], "relaxed_in": "r²SCAN", "starting_structure": "a calculated one from the Materials Project"}, "ground_state": {"method": "r²SCAN", "program": "dft", "energy_above_hull_meV_per_atom": 6, "magnetic_order": "none"}, "notes_on_the_results": {"notes": ["The bands are r²SCAN's, corrected by a fit to HSE06's own levels at 71 k-points. Near the edges the fit misses a point that is left out of it by about 8 meV, on average.", "The bands have a gap of 4.51 eV, against a gap of 3.59 eV in r²SCAN with spin–orbit coupling.", "Within 0.3 eV of their top, the valence bands have maxima at the zone-boundary point k = (0.5, 0.5, 0) (2 valleys). Here k is in the reciprocal axes of the conventional cell. Valleys with a barrier of under 15 meV between them count as one.", "The highest power factor is sought among the dopings of 10¹⁷ to 10²¹ per cm³ that give the coefficient the carriers' own sign, and leave the Fermi level within 0.5 eV of the gap. At 900 K it is still rising at one of those limits.", "The remaining notes are on the crystal's structure and ground state.", "The crystal lies 6 meV per atom above another structure of this formula, one from the Materials Project in space group P4_2/ncm."], "on_the_method": {"known_error": "In our only tests with gaps over 1 eV in r²SCAN, on three oxides and TiCoSb, whose gaps reach 2.2 eV, it fell short of all 14 measured coefficients, typically by a third."}}, "run_times": {"this_property": ["r²SCAN+SOC single point with band energies, 2 runs (7 atoms, 100 k-points): 9 s (bands at 48 k-points) and 10 s (bands at 90 k-points) on 16 vCPUs (AMD EPYC).", "r²SCAN+SOC single point with band energies, 2 runs (7 atoms, 100 k-points): 11 s (bands at 12 k-points) and 13 s (bands at 19 k-points) on 4 vCPUs (AMD EPYC).", "Gaussian-process model of a hybrid's correction to the bands, 4 runs: 1 s each on 4 vCPUs (Intel Xeon), summing to 4 s.", "HSE06+SOC single point with band energies, 3 runs (7 atoms, 75 k-points, light settings): from 41 s (bands at 18 k-points) to 85 s (bands at 23 k-points) on 16 vCPUs, summing to 2.9 min.", "BoltzTraP2, band interpolation and Boltzmann transport (7 atoms, 8 bands, 113 irreducible k-points): 5 s on 4 vCPUs (Intel Xeon).", "BoltzTraP2, band interpolation and search for valleys (7 atoms, 8 bands, 113 irreducible k-points): 2 s on 4 vCPUs (Intel Xeon).", "Together these used 54 vCPU-minutes."]}}